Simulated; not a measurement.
{"material": "NbGa₃ on GaN(0001)", "family": "contacts to nitride semiconductors", "design": {"semiconductor": "GaN", "face": "(0001)", "contact": "NbGa3"}, "name": "NbGa₃ on GaN(0001)", "semiconductor": "GaN", "semiconductor_face": "(0001)", "contact": "NbGa3", "contact_structure": "relaxed from COD 8107412", "contact_space_group": "I4/mmm", "spin": "none, so any magnetic order is left out", "terminating_element": null, "segregated_element": null, "method": "Periodic cells of alternating semiconductor and contact, each with two interfaces and its own orientation of the contact, which takes the strain. The learned potential PET-MAD chose each cell's endings and arrangement. Our DFT code then relaxed all but the semiconductor's middle in r²SCAN (PAW, 480 eV). A barrier joins r²SCAN's Fermi level to the bulk's HSE06 band edges through the electrostatic potential in that middle, with spin–orbit coupling in the valence edge. It is the named face's, and the interface energy is the mean of that face's and the opposite one's. The interface energy is against the bulk semiconductor and the strained contact, whose strain energy is the learned potential's, at the chemical potentials given, which are in the middle of any range that is left free, and against the pure element for any added atoms. That with no reservoir has each cell at the potentials that favour it least, of those that the two crystals allow. A relaxation has settled once its forces are under 0.12 eV/Å and the next step promises under 0.03 eV, or once they are under 0.35 eV/Å and two steps have gained under 0.03 eV.", "check_against_measurements": {"summary": "This method failed its comparison with measurements on such contacts. Against published electron barriers of 13 contacts on GaN and AlN, it was 1.16 eV off (root mean square), though studies of n-type and p-type layers differ by more than that among themselves. Within one study, the difference between two contacts was 1.00 eV off, which is worse than the 0.42 eV of predicting none. AlGaN₂, BN, most compounds and interface energies are unchecked. That comparison came before the search was made to favour stoichiometric faces, and a rerun of most of its cases was still worse than predicting none. The calculated gaps of GaN and AlN are 3.15 and 5.61 eV, against a measured 3.43 (Liu et al., MRS Proceedings) and 6.02 (Physical Review B 82, 075208, 2010). So these values are this method's, and aren't known to be a real contact's.", "properties": {}}, "notes": ["with one cell, the barrier is that of the arrangement found, and another search could give a different one", "on this polar face the barrier is rough, as the potential's slope in the semiconductor's middle is followed in a straight line to the face", "every interface is clean and at 0 K; the search lets the outer 3 to 4 Å of each crystal mix, which for a reactive metal can take up most or all of the contact, as that may be only 11 Å thick", "the search is short and can miss the lowest arrangement, and the barriers have no image lowering or band bending", "the k-mesh is shifted to leave out the zone's centre, so states at a band's very edge aren't sampled; a negative barrier means that the Fermi level lies in the band, and its size is rough", "VASP supplied the band edges' small steps from the k-mesh to the true extrema, and the spin–orbit shift", "in choosing the cells, any more or less N than a stoichiometric face has was priced at whichever end of the semiconductor's range of chemical potentials favours it least", "the search could add or remove outer atoms, so the element that meets the contact needn't be the one that usually ends this face"], "electron_barrier_eV": 1.44, "hole_barrier_eV": 1.71, "hse06_band_gap_eV": 3.15, "interface_energy_J_per_m2": 1.26, "interface_energy_with_no_reservoir_J_per_m2": 1.47, "values_are": "means over the cells", "cells_without_a_result": 0, "barrier_standard_error_eV": 0.27, "barrier_standard_error_is": "from the 0.27 eV by which such a contact's cells usually scatter", "chemical_potentials_against_the_elements_eV": {"Ga": -0.23, "N": -1.07, "Nb": -0.69}, "cells": [{"contact_face": "(001)", "contact_strains_percent": [3.0, -0.9], "area_angstrom2": 44.0, "formula": "Ga77N45Nb9", "electron_barrier_eV": 1.44, "hole_barrier_eV": 1.71, "interface_energy_J_per_m2": 1.26, "rough_electron_barrier_at_the_opposite_face_eV": 0.22, "k_mesh": [6, 4, 1], "largest_force_eV_per_angstrom": 0.048, "relaxation_settled": true, "thickest_mixed_layer_angstrom": 0.0, "contact_atoms": 41, "contact_atoms_over_3.6_angstrom_from_the_semiconductors": 30, "structure_from_the_learned_potential": {"lattice_angstrom": [[0.0, 5.523, 0.0], [-7.971, -2.761, 0.0], [-1.885, 1.656, 38.737]], "species": ["Ga", "Ga", "Ga", "Nb", "Nb", "Nb", "Ga", "Ga", "Ga", "Ga", "Ga", "N", "N", "N", "N", "N", "Ga", "Ga", "Ga", "Ga", "Ga", "N", "N", "N", "N", "N", "Ga", "Ga", "Ga", "Ga", "Ga", "N", "N", "N", "N", "N", "Ga", "Ga", "Ga", "Ga", "Ga", "N", "N", "N", "N", "N", "Ga", "Ga", "Ga", "Ga", "Ga", "N", "N", "N", "N", "N", "Ga", "Ga", "Ga", "Ga", "Ga", "N", "N", "N", "N", "N", "Ga", "Ga", "Ga", "Ga", "Ga", "N", "N", "N", "N", "N", "Ga", "Ga", "Ga", "Ga", "Ga", "N", "N", "N", "N", "N", "Ga", "Ga", "Ga", "Ga", "Ga", "N", "N", "N", "N", "N", "Ga", "Ga", "Ga", "Ga", "Ga", "Ga", "Ga", "Ga", "Ga", "Ga", "Ga", "Nb", "Nb", "Ga", "Ga", "Ga", "Nb", "Ga", "Ga", "Ga", "Ga", "Ga", "Ga", "Nb", "Nb", "Nb", "Ga", "Ga", "Ga", "Ga", "Ga", "Ga", "Ga", "Ga", "Ga"], "cartesian_positions_angstrom": [[-2.376, 1.404, -14.731], [-5.072, -1.48, -14.666], [-7.64, 1.502, -14.643], [-7.723, -1.248, -14.699], [-4.997, 1.263, -14.692], [-2.369, 4.164, -14.669], [-6.365, -0.018, -12.686], [-0.404, 0.11, -12.604], [-4.417, 2.693, -12.6], [-1.308, 2.808, -12.644], [-3.444, -0.01, -12.642], [-0.041, 5.518, -10.708], [-6.373, -0.007, -10.734], [-4.74, 2.778, -10.7], [-1.556, 2.754, -10.697], [-3.211, 0.008, -10.694], [-6.375, 1.846, -10.103], [-1.619, 4.59, -10.031], [-7.95, -0.922, -10.027], [-4.789, -0.912, -10.027], [-3.152, 1.835, -10.027], [-6.374, 1.845, -8.152], [-7.962, -0.921, -8.102], [-1.598, 4.599, -8.102], [-4.784, -0.917, -8.101], [-3.179, 1.841, -8.1], [-7.964, 2.757, -7.458], [-6.374, 0.012, -7.452], [-4.785, 2.76, -7.459], [-1.588, 2.76, -7.441], [-3.188, 0.0, -7.44], [-6.376, 0.004, -5.515], [-3.187, -0.0, -5.507], [-4.784, 2.76, -5.519], [0.004, -0.002, -5.519], [-1.592, 2.761, -5.507], [0.004, 1.84, -4.862], [-4.782, -0.921, -4.862], [-6.375, 1.842, -4.86], [-1.59, 4.603, -4.86], [-3.189, 1.842, -4.86], [0.0, 1.841, -2.917], [-4.783, -0.92, -2.917], [-6.377, 1.841, -2.917], [-1.594, 4.602, -2.917], [-3.188, 1.841, -2.917], [-6.377, 0.0, -2.277], [-3.188, 0.0, -2.277], [-4.783, 2.761, -2.277], [0.0, 0.0, -2.277], [-1.594, 2.761, -2.277], [-6.377, 0.0, -0.32], [-3.188, 0.0, -0.32], [-4.783, 2.761, -0.32], [0.0, 0.0, -0.32], [-1.594, 2.761, -0.32], [0.0, 1.841, 0.32], [-4.783, -0.92, 0.32], [-6.377, 1.841, 0.32], [-1.594, 4.602, 0.32], [-3.188, 1.841, 0.32], [0.0, 1.841, 2.277], [-4.783, -0.92, 2.277], [-6.377, 1.841, 2.277], [-1.594, 4.602, 2.277], [-3.188, 1.841, 2.277], [-6.377, 0.0, 2.917], [-3.188, 0.0, 2.917], [-4.783, 2.761, 2.917], [0.0, 0.0, 2.917], [-1.594, 2.761, 2.917], [-6.378, -0.001, 4.875], [-3.189, -0.001, 4.874], [-4.784, 2.76, 4.875], [-0.002, -0.001, 4.874], [-1.596, 2.761, 4.876], [-0.002, 1.84, 5.504], [-4.783, -0.92, 5.503], [-6.379, 1.841, 5.502], [-1.595, 4.602, 5.506], [-3.188, 1.84, 5.504], [-6.379, 1.841, 7.463], [-4.785, -0.92, 7.464], [-3.188, 1.836, 7.466], [-0.006, 1.837, 7.466], [-1.597, 4.604, 7.47], [-4.782, 2.761, 8.084], [-6.383, -0.001, 8.083], [-1.597, 2.765, 8.092], [-3.193, -0.003, 8.097], [-7.971, -2.764, 8.096], [-6.396, -0.01, 10.039], [-4.774, 2.751, 10.039], [-1.6, 2.766, 10.057], [-3.203, -0.015, 10.068], [-7.966, 2.747, 10.067], [-3.187, 1.835, 10.703], [-0.011, 1.836, 10.701], [-4.812, -0.944, 10.706], [-6.357, 1.818, 10.707], [-1.598, 4.594, 10.735], [-5.636, 1.63, 13.225], [-5.528, -1.129, 13.226], [-0.251, 1.685, 13.243], [-2.939, 1.687, 13.245], [-2.895, 4.407, 13.257], [-0.303, 4.408, 13.258], [-6.914, 3.059, 15.399], [-4.253, 0.302, 15.401], [-4.256, 3.05, 15.276], [-6.911, 0.287, 15.277], [-1.598, 0.287, 15.299], [-1.598, 3.032, 15.438], [-2.928, 1.668, 17.547], [-0.27, 4.423, 17.553], [-5.586, -1.086, 17.539], [-2.927, 4.426, 17.555], [-0.271, 1.665, 17.547], [-5.583, 1.676, 17.542], [-6.913, 0.27, 19.723], [-4.259, 3.052, 19.722], [-1.601, 0.305, 19.728], [-4.257, 0.291, 19.698], [-1.601, 3.061, 19.715], [-6.915, 3.038, 19.703], [-5.591, 1.636, 21.867], [-2.925, 4.469, 21.871], [-0.273, 1.665, 21.892], [-5.586, -1.107, 21.891], [-2.929, 1.686, 21.892], [-0.27, 4.429, 21.861]]}, "structure_relaxed_in_r2scan": {"lattice_angstrom": [[0.0, 5.523, 0.0], [-7.971, -2.761, 0.0], [-1.897, 1.675, 38.806]], "species": ["Ga", "Ga", "Ga", "Nb", "Nb", "Nb", "Ga", "Ga", "Ga", "Ga", "Ga", "N", "N", "N", "N", "N", "Ga", "Ga", "Ga", "Ga", "Ga", "N", "N", "N", "N", "N", "Ga", "Ga", "Ga", "Ga", "Ga", "N", "N", "N", "N", "N", "Ga", "Ga", "Ga", "Ga", "Ga", "N", "N", "N", "N", "N", "Ga", "Ga", "Ga", "Ga", "Ga", "N", "N", "N", "N", "N", "Ga", "Ga", "Ga", "Ga", "Ga", "N", "N", "N", "N", "N", "Ga", "Ga", "Ga", "Ga", "Ga", "N", "N", "N", "N", "N", "Ga", "Ga", "Ga", "Ga", "Ga", "N", "N", "N", "N", "N", "Ga", "Ga", "Ga", "Ga", "Ga", "N", "N", "N", "N", "N", "Ga", "Ga", "Ga", "Ga", "Ga", "Ga", "Ga", "Ga", "Ga", "Ga", "Ga", "Nb", "Nb", "Ga", "Ga", "Ga", "Nb", "Ga", "Ga", "Ga", "Ga", "Ga", "Ga", "Nb", "Nb", "Nb", "Ga", "Ga", "Ga", "Ga", "Ga", "Ga", "Ga", "Ga", "Ga"], "cartesian_positions_angstrom": [[-2.353, 1.414, -14.594], [-5.032, -1.43, -14.63], [-7.604, 1.469, -14.553], [-7.686, -1.276, -14.697], [-4.978, 1.32, -14.697], [-2.324, 4.179, -14.642], [-6.32, -0.048, -12.684], [-0.44, 0.155, -12.612], [-4.435, 2.683, -12.592], [-1.305, 2.852, -12.625], [-3.467, -0.061, -12.628], [-0.051, 5.522, -10.702], [-6.377, -0.008, -10.71], [-4.744, 2.773, -10.677], [-1.557, 2.758, -10.676], [-3.218, 0.007, -10.67], [-6.383, 1.844, -10.119], [-1.623, 4.593, -10.034], [-7.954, -0.924, -10.032], [-4.794, -0.914, -10.027], [-3.159, 1.834, -10.03], [-6.381, 1.845, -8.144], [-7.966, -0.922, -8.09], [-1.602, 4.6, -8.09], [-4.789, -0.919, -8.086], [-3.182, 1.841, -8.088], [-7.968, 2.757, -7.463], [-6.378, 0.011, -7.459], [-4.79, 2.758, -7.465], [-1.591, 2.76, -7.445], [-3.192, -0.001, -7.445], [-6.378, 0.004, -5.511], [-3.19, -0.0, -5.502], [-4.786, 2.759, -5.514], [0.002, -0.002, -5.514], [-1.594, 2.761, -5.503], [0.002, 1.84, -4.865], [-4.785, -0.922, -4.866], [-6.378, 1.842, -4.862], [-1.593, 4.603, -4.863], [-3.191, 1.842, -4.864], [0.0, 1.841, -2.917], [-4.783, -0.92, -2.917], [-6.377, 1.841, -2.917], [-1.594, 4.602, -2.917], [-3.188, 1.841, -2.917], [-6.377, 0.0, -2.277], [-3.188, 0.0, -2.277], [-4.783, 2.761, -2.277], [0.0, 0.0, -2.277], [-1.594, 2.761, -2.277], [-6.377, 0.0, -0.32], [-3.188, 0.0, -0.32], [-4.783, 2.761, -0.32], [0.0, 0.0, -0.32], [-1.594, 2.761, -0.32], [0.0, 1.841, 0.32], [-4.783, -0.92, 0.32], [-6.377, 1.841, 0.32], [-1.594, 4.602, 0.32], [-3.188, 1.841, 0.32], [0.0, 1.841, 2.277], [-4.783, -0.92, 2.277], [-6.377, 1.841, 2.277], [-1.594, 4.602, 2.277], [-3.188, 1.841, 2.277], [-6.377, 0.0, 2.917], [-3.188, 0.0, 2.917], [-4.783, 2.761, 2.917], [0.0, 0.0, 2.917], [-1.594, 2.761, 2.917], [-6.38, -0.003, 4.865], [-3.189, -0.004, 4.863], [-4.784, 2.758, 4.864], [-0.003, -0.004, 4.864], [-1.596, 2.759, 4.865], [-0.003, 1.835, 5.51], [-4.784, -0.923, 5.509], [-6.38, 1.838, 5.51], [-1.596, 4.6, 5.514], [-3.189, 1.836, 5.509], [-6.38, 1.837, 7.456], [-4.787, -0.924, 7.454], [-3.188, 1.831, 7.454], [-0.007, 1.829, 7.456], [-1.598, 4.598, 7.463], [-4.78, 2.756, 8.094], [-6.387, -0.006, 8.095], [-1.598, 2.756, 8.101], [-3.196, -0.008, 8.11], [-7.972, -2.771, 8.115], [-6.399, -0.018, 10.034], [-4.77, 2.745, 10.034], [-1.598, 2.75, 10.045], [-3.206, -0.021, 10.066], [-7.967, 2.736, 10.076], [-3.185, 1.827, 10.731], [-0.012, 1.827, 10.733], [-4.818, -0.952, 10.726], [-6.349, 1.807, 10.726], [-1.605, 4.574, 10.74], [-5.638, 1.72, 13.199], [-5.488, -1.034, 13.203], [-0.22, 1.699, 13.23], [-2.94, 1.697, 13.226], [-2.86, 4.436, 13.235], [-0.283, 4.439, 13.266], [-6.894, 3.103, 15.428], [-4.23, 0.337, 15.42], [-4.24, 3.095, 15.267], [-6.885, 0.333, 15.282], [-1.58, 0.302, 15.306], [-1.579, 3.058, 15.444], [-2.91, 1.702, 17.58], [-0.249, 4.465, 17.592], [-5.566, -1.061, 17.578], [-2.91, 4.463, 17.592], [-0.249, 1.705, 17.587], [-5.562, 1.702, 17.583], [-6.89, 0.326, 19.781], [-4.238, 3.078, 19.781], [-1.584, 0.32, 19.78], [-4.237, 0.317, 19.744], [-1.579, 3.082, 19.75], [-6.896, 3.085, 19.746], [-5.56, 1.701, 21.934], [-2.914, 4.468, 21.94], [-0.256, 1.697, 21.942], [-5.569, -1.067, 21.937], [-2.9, 1.7, 21.943], [-0.258, 4.469, 21.932]]}}], "notes_on_the_results": {"notes": ["the search could add or remove atoms at the chemical potentials given, as if from a reservoir, and the interface energy includes what that gained; had the two crystals been their only source, with pure elements left over, the same cells would give 1.47 J/m², or less if those elements reacted in turn"]}, "run_times": ["structure search with the learned potential PET-MAD (131 atoms): 471 s on 16 vCPUs (Intel Xeon).", "r²SCAN relaxation in our DFT code (131 atoms): 300 s on 16 vCPUs (AMD EPYC).", "r²SCAN single point in our DFT code (131 atoms): 1,633 s on 16 vCPUs (Intel Xeon)."]}